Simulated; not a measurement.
{"material": "A free film of monoclinic (P2₁/c) Hf0.5Zr0.5O2 with (-111) faces, 2 layers of cations thick, with its lattice free, bare", "series": ["A free film of monoclinic (P2₁/c) Hf0.5Zr0.5O2 with (-111) faces, 2 layers of cations thick, bare. What changes is the strain.", "A free film of monoclinic (P2₁/c) Hf0.5Zr0.5O2 with (-111) faces, with its lattice free, bare. What changes is the thickness.", "A free film of a compound in the phase monoclinic (P2₁/c) with (-111) faces, 2 layers of cations thick, with its lattice free, bare. What changes is the compound.", "A free film of Hf0.5Zr0.5O2 with faces that come from the fluorite cube's {111}, 2 layers of cations thick, with its lattice free, bare. What changes is the phase and its face."], "method": "Plane-wave PAW DFT in VASP 6.6.1, with static nuclei and a 600 eV cutoff, on a neutral periodic film of Zr4Hf4O16 with 14 Å of vacuum and a dipole correction. It was cut from the crystal's r²SCAN+rVV10 structure (indexed on a cell of 5.107, 5.209 and 5.268 Å at 90.0°, 99.2° and 90.0°), with a face of 6.726 × 7.295 Å at 63.6°. Hf and Zr fill alternate planes, which cross the film. Energies are on a 1×2 k-mesh that is shifted off Γ. Levels are on a 2×2 one with Γ, which can miss a band's edge, and so are HSE06's energies, as differences from r²SCAN+rVV10's. One-shot HSE06 is HSE06's energy and levels on r²SCAN+rVV10's orbitals, without self-consistency. There is no vibrational energy, substrate or electrode. It began as the film that was found at that lattice with the help of the learned potential PET-MAD, whose search is in its own record, and r²SCAN+rVV10 then relaxed its atoms and its face's cell, with steps from PET-MAD. Areas are those before that, and its bonds are compared with the crystal's with that strain undone. Every atom was free, with no symmetry. The other functionals' values are single points on that structure and on its crystal's. By our own marks, a film keeps its phase if at most a twentieth of its middle layers' bonds break, as few are new, and as vectors they lie within 0.42 Å of the crystal's on average. A bond that moves by over 1.2 Å counts as broken.", "known_errors": ["r²SCAN+rVV10's bare surface energies, as means over Wulff shapes, against 17 measured on oxides, nearly all by calorimetry on powders: 28% off on average (our mark is 25%), and 7 are too large in size; the changes between them are 79% off (mark 50%), and 37 of 49 go the right way. This missed our marks. The measurements disagree too: monoclinic ZrO2 has 3.45 J/m² by its heat of solution (Radha et al., 2009), and 1.93 by that of adsorbing water (Drazin and Castro, 2015).", "r²SCAN+rVV10's shifts of the outer atoms, against 18 from diffraction on TiO2, Al2O3, MgO and ZnO: 64% off on average (our mark is 40%), and 12 are too large in size; 16 of 18 have the right sign. This missed our marks.", "The crystals' ionisation energies in HSE06, one-shot or self-consistent, against 9 from photoemission on oxides and GaN: 7% off on average (our mark is 10%), and 3 are too large in size; the changes between them are 71% off (mark 50%), and 24 of 27 go the right way. This missed our marks.", "A search with twice the effort, from another seed, found a lower form, by over 0.02 J/m², in 0 of 40 bare films that keep their phase. The largest gain was 0.00 J/m², or 0% of their mean surface energy.", "The records give the forms so found, but a film with no such start may have missed as much.", "In PBEsol, Quantum ESPRESSO's energies for each area differ from VASP's by 1.1% on average, in 82 of our bare films.", "On average over the 306 of our bare Hf0.5Zr0.5O2 films that had both, one-shot HSE06 differs from self-consistent HSE06 by 0.2% in the energy for each area, +0.05 eV (+0.6%) in the ionisation energy and +0.13 eV (+2.4%) in the gap."], "thickness_at_the_crystal's_density_nm": 0.63, "r²SCAN+rVV10_phase": "Of the 34 bonds that its middle has as cut, it has broken 0, and it has made 0 new. As vectors they lie 0.37 Å from the crystal's. The coordination there is 6.0. So it keeps its phase.", "energies": {"about": "The film's energy over that of its crystal, for the area of its two faces, so it's their mean.", "surface_energy_J_per_m2": {"r²SCAN+rVV10": 1.304, "r²SCAN": 1.104, "PBEsol": 1.023, "LDA": 1.194, "one-shot HSE06": 0.979, "HSE06": 0.977, "spread_as_percent_of_the_main_value": 25}, "the_compound's_usual_phase": "monoclinic (P2₁/c)", "the_film's_energy_over_that_phase's_crystal_meV_per_cation": {"r²SCAN+rVV10": 894.8, "r²SCAN": 757.4, "PBEsol": 701.8, "LDA": 819.4, "one-shot HSE06": 671.4, "HSE06": 670.3}}, "r²SCAN+rVV10_stress": {"principal_strains_percent": [-2.36, -3.24], "energy_gained_by_freeing_the_lattice_meV_per_cation": 55.0}, "levels_eV": {"the_top's_vacuum_over_the_bottom's": {"r²SCAN+rVV10": 0.12, "r²SCAN": 0.13, "PBEsol": 0.12, "LDA": 0.12, "HSE06": 0.13}, "about_the_edges": "Against the vacuum beside each face. The film's own edges are its last filled and first empty levels, wherever in the film they lie. The crystal's edges are those of the bulk, placed by the mean potential at the middle layers' cations, so they leave out surface states and confinement.", "the_film's_own_edges": {"r²SCAN+rVV10": {"top": {"ionisation_energy": 7.28, "electron_affinity": 2.67}, "bottom": {"ionisation_energy": 7.16, "electron_affinity": 2.54}, "gap": 4.62}, "one-shot HSE06": {"top": {"ionisation_energy": 8.03, "electron_affinity": 2.2}, "bottom": {"ionisation_energy": 7.91, "electron_affinity": 2.07}, "gap": 5.84}, "HSE06": {"top": {"ionisation_energy": 8.0, "electron_affinity": 2.27}, "bottom": {"ionisation_energy": 7.86, "electron_affinity": 2.13}, "gap": 5.73}}, "the_crystal's_edges": {"r²SCAN+rVV10": {"top": {"ionisation_energy": 7.23, "electron_affinity": 2.96}, "bottom": {"ionisation_energy": 7.11, "electron_affinity": 2.84}, "gap": 4.27}, "one-shot HSE06": {"top": {"ionisation_energy": 7.97, "electron_affinity": 2.52}, "bottom": {"ionisation_energy": 7.84, "electron_affinity": 2.4}, "gap": 5.44}, "HSE06": {"top": {"ionisation_energy": 7.94, "electron_affinity": 2.59}, "bottom": {"ionisation_energy": 7.8, "electron_affinity": 2.45}, "gap": 5.35}}}, "r²SCAN+rVV10_structure": {"about": "Coordinations are Hoppe's effective ones, with their weighted bond lengths. An anion's charge is Bader's, with its hydrogens'. A face's anions are those down to 1.2 Å under its outer layer of cations.", "space_group_within_0.05_A": "P1", "its_cut_leaves_two_like_faces": true, "the_crystal": {"coordination": 6.7, "bond_A": 2.134, "bader_charge_e": 2.67, "anions": ["4 O on 3 cations at 2.09 Å, -1.31 e", "4 O on 4 cations at 2.20 Å, -1.36 e"]}, "layers_of_cations_from_the_top": {"coordination": [6.0, 6.0], "bond_A": [2.102, 2.103], "bader_charge_e": [2.63, 2.63]}, "spacings_between_them_A": [3.231], "their_changes_from_the_crystal's_percent": [2.7], "each_face's_anions_and_any_foreign_ones_inside": {"top": ["1 O on 2 cations at 1.96 Å, -1.21 e", "4 O on 3 cations at 2.12 Å, -1.33 e", "2 O on 4 cations at 2.17 Å, -1.35 e"], "bottom": ["1 O on 2 cations at 1.97 Å, -1.21 e", "4 O on 3 cations at 2.12 Å, -1.33 e", "2 O on 4 cations at 2.17 Å, -1.35 e"]}, "cell_A": [[6.536, 0.03, 0.0], [3.176, 6.369, 0.0], [0.0, 0.0, 19.7]], "fractional_positions": {"O": "0.6724 0.3409 0.6456; 0.0777 0.4484 0.6267; 0.5952 0.9597 0.6211; 0.0564 0.9817 0.6043; 0.3100 0.6047 0.5720; 0.7225 0.6321 0.5439; 0.2609 0.1573 0.5341; 0.6659 0.2170 0.5197; 0.9688 0.7627 0.4796; 0.3754 0.8273 0.4648; 0.9087 0.3555 0.4563; 0.3292 0.3783 0.4273; 0.5847 0.0003 0.3963; 0.0292 0.0297 0.3786; 0.5617 0.5343 0.3732; 0.9611 0.6366 0.3544", "Hf": "0.4351 0.2920 0.5988; 0.3938 0.8472 0.5696; 0.7328 0.6801 0.4268; 0.6866 0.2352 0.4172", "Zr": "0.9496 0.7501 0.5831; 0.8989 0.3047 0.5750; 0.2396 0.1397 0.4284; 0.1968 0.6906 0.3981"}}, "run_times": ["a crystal's r²SCAN+rVV10 relaxation in VASP, with steps from PET-MAD, 5 runs (12 to 24 atoms): 246 to 776 s each on 16 vCPUs (AMD EPYC, Intel Xeon).", "a search of the faces with the learned potential PET-MAD, 2 runs (24 atoms): 104 to 237 s each on 16 vCPUs (Intel Xeon).", "a film's r²SCAN+rVV10 relaxation in VASP, with steps from PET-MAD, 2 runs (24 atoms): 350 to 1,959 s each on 8 vCPUs (Intel Xeon).", "relaxations with the learned potential PET-MAD (24 atoms): 31 s on 8 vCPUs (Intel Xeon).", "a film's single points in VASP, in r²SCAN+rVV10, r²SCAN, PBEsol and the LDA, with Bader's charges by critic2 (24 atoms): 330 s on 8 vCPUs (Intel Xeon).", "a film's one-shot HSE06 single point in VASP, after one in r²SCAN+rVV10 (24 atoms): 184 s on 16 vCPUs (AMD EPYC).", "a film's HSE06 single point in VASP, after one in r²SCAN+rVV10 (24 atoms): 1,351 s on 16 vCPUs (AMD EPYC).", "a crystal's single points in VASP, in r²SCAN+rVV10, r²SCAN, PBEsol and the LDA, with Bader's charges by critic2 (12 atoms): 233 s on 8 vCPUs (AMD EPYC).", "a crystal's one-shot HSE06 single point in VASP, after one in r²SCAN+rVV10, 2 runs (12 atoms): 210 to 269 s each on 8 vCPUs (AMD EPYC).", "a crystal's HSE06 single point in VASP, after one in r²SCAN+rVV10, 2 runs (12 atoms): 929 to 1,204 s each on 32 vCPUs (AMD EPYC).", "a crystal's single points in VASP, in r²SCAN+rVV10, r²SCAN, PBEsol and the LDA, with Bader's charges by critic2 (12 atoms): 322 s on 16 vCPUs (AMD EPYC)."]}